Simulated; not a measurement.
{"formula": "La4Pt3Te", "space_group": "P6_3/mmc", "property": "orbital make-up of the electronic states", "method": {"name": "r²SCAN, with Löwdin's projections of the states", "program": "our DFT code", "known_error": "In our tests on 61 crystals, our DFT code and VASP agreed within 0.05 eV on a centre and 1 point on a share nine times in ten, but another choice of orbitals often changes a share by 10 to 60% of itself, and typically moves a centre by 0.1 eV, or by 0.3 for an early metal's d and 0.7 for a metal's p."}, "notes": ["Our DFT code projects the states on free atoms' orbitals, made orthogonal by Löwdin's method, and our own script averages over energy, so counts and shares are approximate.", "A shell's centre is the mean energy of the middle 80% of its filled states, over all its element's atoms, and its marks are the means around their 10% and 90% points. Its count includes its share of the bonds, so a formally empty shell has one too.", "Energies are from the Fermi level, and states are counted down to −12 eV, or −17 for La 5d, Te 5s and Te 5p. A shell may have gaps between its marks, so its centre is a mean and needn't be a level. Weight in a distant band can pull a mark far out, and the centre too.", "Densities of states are of both spins, and are converged to about 5%, except beside narrow peaks and in dips. Those at the Fermi level are averaged over about 0.1 eV, so beside a steep edge they take in its tail.", "The rest of the states lies in shells that aren't named, such as most elements' outer s, or in no orbital, as between the atoms. Most metals' empty p shells aren't projected on, so their neighbours' counts and shares take in part of that weight.", "The d shell of La is wide enough to take in part of the neighbours' states, so its weight in the filled states and at the Fermi level can be too high.", "The f shell of La is empty in the free atom, so its count is mixed in from other states, and its weight in the filled states and at the Fermi level depends much on the projection.", "These states are calculated without spin–orbit coupling, which would split Pt 5d and Te 5p."], "structure": {"cell": {"a": 4.308, "c": 29.12}, "sites": [["La", "4e", 0, 0, 0.1729], ["La", "4f", "1/3", "2/3", 0.0574], ["Pt", "2a", 0, 0, 0], ["Pt", "4f", "1/3", "2/3", 0.6181], ["Te", "2c", "1/3", "2/3", 0.25]], "relaxed_in": "r²SCAN", "starting_structure": "a calculated one from the Alexandria database"}, "values": {"filled_shells": {"La 5d": {"electrons_per_atom": 2.0, "centre_eV": -2.96, "lower_mark_eV": -4.4, "upper_mark_eV": -0.4}, "La 4f": {"electrons_per_atom": 0.2, "centre_eV": -2.74, "lower_mark_eV": -3.9, "upper_mark_eV": -0.4}, "Pt 5d": {"electrons_per_atom": 8.9, "centre_eV": -3.63, "lower_mark_eV": -4.2, "upper_mark_eV": -3.1}, "Te 5s": {"electrons_per_atom": 1.7, "centre_eV": -11.58, "lower_mark_eV": -11.8, "upper_mark_eV": -11.2}, "Te 5p": {"electrons_per_atom": 4.5, "centre_eV": -3.2, "lower_mark_eV": -4.3, "upper_mark_eV": -2.2}}, "states_at_the_fermi_level_per_eV_per_atom": 0.19, "mean_states_per_eV_per_atom_in_ranges_from_the_fermi_level": {"−1.5 to 0 eV": 0.33, "−0.3 to 0 eV": 0.29, "0 to 0.3 eV": 0.49, "0 to 1.5 eV": 1.11}, "shares_at_the_fermi_level_percent": {"La 5d": 60, "La 4f": 10, "Pt 5d": 4, "Te 5p": 2, "Te 5s": 1, "the rest": 22}, "states_at_the_fermi_level_per_eV_per_atom_of_its_element": {"La 5d": 0.23, "La 4f": 0.038, "Pt 5d": 0.019, "Te 5s": 0.015, "Te 5p": 0.031}}, "ground_state": {"method": "r²SCAN", "program": "our DFT code", "energy_above_hull_meV_per_atom": 21, "magnetic_order": "none"}, "notes_on_the_results": {"notes": ["Within 1.5 eV of the Fermi level the density of states, per eV and atom and averaged over about 0.1 eV, is highest (1.72) at +1.00 eV. It stays above half of that from +0.28 to +1.28 eV. Within 1.5 eV of the Fermi level it is lowest (0.10) at the lower end of that range."]}, "run_times": {"this_property": ["Our DFT code, r²SCAN single point with density of states (16 atoms, 300 k-points, 972-point k-mesh for the density of states): 38 s on 16 vCPUs (AMD EPYC)."]}}